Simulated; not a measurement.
{"material": "amorphous SiO₂/largely crystalline HfO₂ with an oxide layer of 75% Pr and 25% Sr", "family": "dipole layers between amorphous silica and largely crystalline hafnia", "design": {"dopant": "Sr", "codopant": "Pr", "share": 75}, "added_cations_1e14_per_cm2": {"Pr": 5.44, "Sr": 1.81}, "method": "Learned potentials made this structure. NEP89 quenched the two films, and PET-MAD relaxed them, and then, with every mass set to 25 u, melted the middle of the stack at 5000 K, held it at 3200 K for 4.5 ps, cooled it to 1400 K in 9 ps and then to 100 K, and relaxed it. r²SCAN in our DFT code at 500 eV (PAW, Γ point, dipole correction) then relaxed it for up to 12 steps, towards 0.12 eV/Å. Atoms tagged 0 stayed where the potentials put them, and those tagged 2 moved as one body. The undoped stacks' and crystalline oxides' values were calculated beforehand in our DFT code, with the same PAW files. A threshold shift is the vacuum step of a blank, which is the same stack with a layer of HfO₂, less this stack's. The learned potential is poor for open 4f shells, so it melted La in place of Pr, and only the DFT relaxation tells the two apart. There Pr is trivalent, with its 4f electrons held in the core, so their levels are left out of the gap.", "check_against_measurements": {"summary": "This method missed its check against measured shifts twice. At first, against the stack with no layer, only three of La, Al, Y, Mg and Sc had the right sign, where four were asked. The blank was brought in after that, and Ti, Ta, Sr and three lanthanides were tried, the last with Y standing in for them in the melt. Differences between layers were then 0.32 V off (root mean square), where 0.25 was allowed and predicting no change gives 0.44. Against the blank, ten of the 11 shifts were too negative, and two of the three measured as positive weren't reproduced. The most negative shift was about twice the largest reported for it, and for the four new elements with negative measured shifts, differences were no better than predicting none. So the check supports a large change's direction, and not its size. Most measured doses are unknown, and two values are inferred from abstracts. The other elements, and the gap, thickness and energy, are unchecked.", "properties": {"threshold shift": {"bar": "missed, with differences between layers 0.32 V off, where 0.25 was allowed and predicting no change gives 0.44, and two of three measured positive shifts not reproduced", "least_change_taken_as_resolved": "0.75 V"}}}, "limits": "There is no silicon channel, gate metal or fixed charge, and the layer was put at the interface by hand. The potentials have no explicit long-range electrostatics. PET-MAD's energies favour large dipoles more than r²SCAN's do, so it probably exaggerates differences between layers. The slab's free faces can set its gap. The melt's height is fixed by an assumed volume for each oxide, which the added thickness mostly repeats.", "caution": "Some of these results are doubtful; see the notes after them.", "zero_of_the_shifts": "The blank only adds HfO₂ to HfO₂, which should shift nothing, yet its vacuum step lies 0.26 ± 0.05 V from that of the stack with no layer, for an unknown cause. So the zero of these shifts is unsure by about that much, and those from the blank were mostly more negative than the measured ones.", "cells": 128, "threshold_shift_V": {"mean": -0.801, "standard_error": 0.067}, "added_thickness_angstrom": {"mean": 2.737, "standard_error": 0.024}, "slab_gap_r2SCAN_plus_HSE06_opening_eV": {"mean": 4.838, "standard_error": 0.048}, "energy_per_cation_from_crystalline_oxide_eV": {"mean": -0.679, "standard_error": 0.028}, "single_cells_shifts_V": [-0.65, -1.07, -1.12, -0.98, -0.2, 0.76, -0.06, -0.52, -0.69, -1.38, -0.4, -0.12, -1.34, -0.04, -0.12, -0.67, -0.82, -0.99, -0.77, -0.62, -2.06, 0.25, -0.8, -1.7, -1.01, 0.33, -1.86, -1.47, -1.07, -1.18, -0.48, -2.0, -1.64, -1.03, -0.68, -0.45, -0.18, -0.4, -1.13, -1.49, -0.56, 0.65, -1.1, 0.25, -0.53, -0.17, -1.43, 1.88, 0.34, -0.99, -1.55, -0.86, -0.78, -0.46, -0.83, -1.65, -0.37, -1.91, -0.26, -1.37, -1.43, -1.19, -1.03, -2.29, -2.08, 0.11, -1.41, -2.01, -1.18, -1.83, -0.82, -0.46, 0.34, -1.46, -0.11, -1.96, -1.84, -1.68, -2.08, -2.8, -0.56, 0.56, -0.66, -1.57, -1.08, -1.94, -0.7, 0.41, -0.66, 0.09, -0.22, -0.37, -0.05, -0.62, -0.67, -0.12, -1.39, -0.28, -0.13, -1.36, -0.09, -1.68, -0.05, -2.03, -0.65, -0.81, -0.38, -0.71, -1.54, -1.43, -1.42, -1.45, -0.98, -1.33, -0.02, -0.93, -1.27, -1.38, 0.59, 0.27, -0.41, -0.02, -0.54, -0.37, -0.86, -0.61, 0.29, -0.67], "report": "Means over 128 cells, each ± its standard error. Learned potentials melted, quenched and relaxed them, and r²SCAN relaxed their middles further.\nThreshold shift from the blank: −0.80 ± 0.07 V. Single cells scatter by 0.76 V, with quartiles of −1.39, −0.77 and −0.27 V.\nThat is a dipole of −0.29 ± 0.02 D for each added cation, counted positive where the hafnia's side is positive.\nFrom the stack with no layer, the shift would be −0.54 ± 0.08 V. The check against measurements didn't settle which zero is better.\nFormal ionic charges on the same atoms, with no electronic screening, would give −1.18 ± 0.30 V from the blank.\nIn 4 of the cells, HSE06 at fixed atoms moves the shift by −0.01 ± 0.01 V. That isn't included.\nNo measured shift was compared for Pr.\nMeasured with Sr alone, in other stacks: the most negative of five caps of unknown dose (Kirsch et al., Applied Physics Letters, 2008), whose shifts were 0.25 to 0.6 V in size (Sivasubramani et al., VLSI Symposium 2007).\nPr: effective coordination number 5.5, with Pr–O bonds of 2.41 Å. Of its oxygens, 49% also bind Si and 55% Hf. Its depths have a standard deviation of 2.0 Å.\nSr: effective coordination number 5.3, with Sr–O bonds of 2.54 Å. Of its oxygens, 58% also bind Si and 47% Hf. Its depths have a standard deviation of 2.3 Å.\nAgainst the stack with no layer, Si–O–Si bridges change by −2.3 ± 0.2 a cell, and oxygens on just one Si by +4.9 ± 0.4. Against the blank, whose HfO₂ itself opens about two bridges, they change by −0.3 ± 0.2 and +0.8 ± 0.4.\nThickness added to the stack with no layer: +2.74 ± 0.02 Å. The melt was held 2.85 Å taller, by an assumed 39.3 Å³ for each added cation with its oxygen, so this thickness mostly repeats an input.\nGap of the whole slab: 4.84 ± 0.05 eV, against 5.09 in the blank. It is r²SCAN's mean of 3.90 eV, plus the 0.94 eV that HSE06 adds in 4 of the cells.\nIn r²SCAN the highest filled state lies 95% on O, with 23% in the two unmelted outer layers. In r²SCAN the lowest empty state lies 52% on O, 27% on Hf, 11% on Pr, 8% on Si, with 49% in the two unmelted outer layers. A state's shares are as our DFT code divides it among the atoms, and another division would give other shares.\nEnergy to take in a cation from Pr₂O₃ (space group 206, relaxed in r²SCAN in VASP) and SrO (space group 225, relaxed in r²SCAN in VASP): −0.68 ± 0.03 eV. It includes what the fast quench leaves in the glass.\nThe learned potential is poor for open 4f shells, so it melted La in place of Pr, and only the DFT relaxation tells the two apart. There Pr is trivalent, with its 4f electrons held in the core, so their levels are left out of the gap.\nr²SCAN's root mean square force on the melted atoms was 0.24 eV/Å before it relaxed them. The largest force left in a cell has a median of 0.10 eV/Å, and is at most 2.53.", "notes_on_the_results": {"known_limit": "Where our DFT code holds a lanthanide's 4f shell in the core, it uses pslibrary's PAW files with an added f projector. That projector was set by agreement with VASP, so a repeat in VASP isn't wholly independent. "}, "run_times": ["melt and quench of 2 cells with the learned potential PET-MAD, 64 runs (163 atoms): 2,326 to 5,967 s each on 4 vCPUs (AMD EPYC, Intel Xeon).", "r²SCAN relaxation in our DFT code, 128 runs (163 atoms): 181 to 1,067 s each on 16 vCPUs (AMD EPYC, Intel Xeon).", "HSE06 single point in our DFT code, 4 runs (163 atoms): 485 to 1,467 s each on 16 vCPUs (AMD EPYC, Intel Xeon)."]}